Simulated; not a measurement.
{"formula": "Ni7P4", "space_group": "P-6m2", "property": "magnetic ground state among collinear orders", "method": {"name": "r²SCAN", "program": "dft", "known_error": "On metals of V to Ni other than oxides and halides in our tests, it told rightly whether a magnet has a net moment or is an antiferromagnet in 82 of 96, made strong magnets' net moments 14% too large on average, and gave moments to 13 of 22 that have no magnetic order. Its competing phases and elements may have used any of our builds. Put on one zero, their energies agreed within 0.13 meV per atom in nine of ten, but about one magnetic run in fifty ended in another state."}, "notes": ["The moments are spins alone, and a site's is that within a sphere whose radius is about 0.4 of its atom's shortest bond.", "A label such as Ni1 counts that element's sites, in the structure's order.", "Plain r²SCAN's moments in the antiferromagnetic metals that we tested were about right where the measured ones are large, but 1 to 2 μB too high where those are about 2 μB or less. Plain r²SCAN also gives moments, small or large, to many metals that have no magnetic order."], "caution": "Some of these results are doubtful; see the notes after them.", "values": {"magnetic_order": "antiferromagnetic", "kind_of_order_is_decided_in_this_method": true, "net_moment_μB_per_formula_unit": 0.0, "site_moments_μB": {"Ni1": [0.47, -0.47]}, "list_of_orders": [{"order": "the ground state's order (spins opposed in 2/3 of the Ni1–Ni1 pairs at 6.68 Å)", "energy_meV_per_magnetic_atom": -3.8}, {"order": "no moments", "energy_meV_per_magnetic_atom": 0}]}, "structure": {"cell": {"a": 6.678, "c": 3.231}, "sites": [["Ni", "1a", 0, 0, 0], ["Ni", "3j", 0.5363, 0.4637, 0], ["Ni", "3k", 0.1961, 0.8039, 0.5], ["P", "1c", "1/3", "2/3", 0], ["P", "3k", 0.8267, 0.1733, 0.5]], "relaxed_in": "r²SCAN", "starting_structure": "a calculated one from the Alexandria database"}, "ground_state": {"method": "r²SCAN", "program": "dft", "energy_above_hull_meV_per_atom": 95}, "notes_on_the_results": {"notes": ["By their coarse meshes of k-points, the list's energies can be several meV off.", "Spins are parallel out to 6.46 Å, and opposed in 2/3 of the Ni1–Ni1 pairs at 6.68 Å and in 2/3 at 7.42 Å. The spins form alternating (100) layers, 5.8 Å apart. Only some starts reach its moments, and DFT often gives such a metal moments that the real one lacks, so this one's may not be real.", "This is the lowest state found from seven collinear starts. The list's distances and energies, per magnetic atom, are from rougher runs with fewer k-points, on the structure relaxed from parallel spins. With the two compared states relaxed and with the full k-points, this state lies 5.1 meV per magnetic atom below the state without moments. The atoms that count as magnetic here are 1/7 of the Ni."]}}